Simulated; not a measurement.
{"formula": "Pb4SiO4Br4", "space_group": "P2_1/c", "property": "relaxed structure and formation energy", "method": {"name": "r²SCAN", "program": "dft", "known_error": "On oxides and halides in our tests, it missed measured formation enthalpies by 0.07 eV per atom and volumes by 1% on average. Its competing phases and elements may have used any of our builds. Put on one zero, their energies agreed within 0.13 meV per atom in nine of ten, but about one magnetic run in fifty ended in another state."}, "notes": ["A learned potential took the relaxation's first steps, and DFT finished it. No distortion of lower symmetry was looked for, except any that an order of spins or orbitals brings, so the crystal may be unstable against one.", "The values with spin–orbit coupling rest on a further run, with no atom moved. All the others leave it out. In our tests on four compounds of Pb, formation energies lay 0.12 eV per atom below measured enthalpies on average without the coupling, and 0.03 below with it.", "The hull is built from a list of measured and predicted phases of these elements, in the same method. Most of those were relaxed by a learned potential and then loosely by DFT, which in a few left the potential's cell as it was.", "Without spin–orbit coupling, which lowers free atoms of Tl, Pb, Bi and Po, the cohesive energy is too high.", "A label such as Pb1 counts that element's sites, in the structure's order.", "Our list of phases has no other structure of this formula, so none was compared.", "The gap in r²SCAN is typically 20 to 30% too narrow, by our tests.", "With spin–orbit coupling a gap in r²SCAN is usually too narrow, so it needn't be nearer the real one than the gap without."], "caution": "Some of these results are doubtful; see the notes after them.", "values": {"formation_energy_eV_per_atom": -1.633, "energy_above_hull_meV_per_atom": 0, "cohesive_energy_eV_per_atom": 4.14, "band_gap_eV": 3.55, "gap_is_direct": false, "least_direct_gap_eV": 3.57, "density_g_per_cm3": 6.57, "volume_Å3_per_atom": 24.12, "magnetic_order": "none", "formation_energy_with_spin_orbit_eV_per_atom": -1.538, "band_gap_with_spin_orbit_eV": 2.9, "least_direct_gap_with_spin_orbit_eV": 2.93, "dimensions_of_bonding": 3, "is_polar": false, "nearest_neighbours_Å": {"Si–O": 1.63, "Pb–O": 2.3, "Pb–Br": 2.97}, "neighbours": {"Pb1": "3 O (1 at 2.31, 1 at 2.36 and 1 at 2.88 Å, the nearest two 89° apart), 3 Br (1 at 2.97, 1 at 3.29 and 1 at 3.35 Å) and 1 Si at 3.22 Å [1 more Br at 3.66 Å]", "Pb2": "3 O (1 at 2.51, 1 at 2.52 and 1 at 2.62 Å), 5 Br at 3.09 to 3.43 Å and 1 Si at 3.17 Å", "Pb3": "2 O at 2.38 and 2.57 Å (63° apart), 6 Br at 3.04 to 3.51 Å and 1 Si at 3.11 Å [1 more Br at 3.96 Å]", "Pb4": "2 O at 2.30 Å (88° apart) and 3 Br (1 at 3.01, 1 at 3.05 and 1 at 3.29 Å) [1 more O at 3.31 Å]", "Si": "4 O (2 at 1.63, 1 at 1.64 and 1 at 1.65 Å) [SiO₄ tetrahedron, angles 104 to 115°]", "O1": "1 Si at 1.63 Å and 3 Pb (1 at 2.31, 1 at 2.62 and 1 at 2.88 Å)", "O2": "1 Si at 1.65 Å and 3 Pb (1 at 2.51, 1 at 2.52 and 1 at 2.57 Å)", "O3 and O4": "1 Si at 1.63 to 1.64 Å and 2 Pb at 2.30 to 2.38 Å", "Br1": "6 Pb (2 at 3.30, 2 at 3.35 and 2 at 3.51 Å)", "Br2 and Br4": "4 Pb (2 at 3.01 to 3.05 and 2 at 3.41 to 3.48 Å, the nearest two 89 to 180° apart)", "Br3": "3 Pb (1 at 2.97, 1 at 3.09 and 1 at 3.26 Å)", "Br5": "5 Pb at 3.15 to 3.41 Å"}, "shortest_distances_of_other_pairs_Å": {"Pb–Pb": 3.87}, "lowest_mixture_of_other_formulas": [{"formula": "Pb9O4Br10", "space_group": "P4/n", "share_of_atoms": 0.708, "formation_energy_eV_per_atom": -1.187, "structure_is_from": "the Materials Project"}, {"formula": "PbSiO3", "space_group": "P2/c", "share_of_atoms": 0.154, "formation_energy_eV_per_atom": -2.371, "structure_is_from": "the Materials Project"}, {"formula": "SiO2", "space_group": "P3_221", "share_of_atoms": 0.139, "formation_energy_eV_per_atom": -3.021, "structure_is_from": "the Materials Project"}], "energy_above_that_mixture_meV_per_atom": -10}, "measured": ["Measured at an unlisted temperature: a = 9.000 Å, b = 16.217 Å, c = 8.404 Å and β = 92.40° (Riebe and Keller, Zeitschrift für anorganische und allgemeine Chemie 574, 182, 1989; COD 1541171). The relaxed volume is 2.4% larger. In the measured cell, the relaxed fractional coordinates put every atom within 0.07 Å of its measured place.", "Measured: volume 23.57 Å³/atom (diffraction)."], "structure": {"cell": {"a": 9.084, "b": 16.355, "c": 8.449, "beta": 92.17}, "sites": [["Pb", "4e", 0.0596, 0.2021, 0.0119], ["Pb", "4e", 0.1494, 0.0341, 0.3565], ["Pb", "4e", 0.3314, 0.5179, 0.3026], ["Pb", "4e", 0.3803, 0.743, 0.9221], ["Si", "4e", 0.1304, 0.6501, 0.1418], ["O", "4e", 0.0231, 0.1724, 0.2746], ["O", "4e", 0.122, 0.5518, 0.1004], ["O", "4e", 0.1446, 0.709, 0.9875], ["O", "4e", 0.2785, 0.6588, 0.2577], ["Br", "2a", 0, 0, 0], ["Br", "2d", 0.5, 0, 0.5], ["Br", "4e", 0.2226, 0.1522, 0.6337], ["Br", "4e", 0.3144, 0.6225, 0.6599], ["Br", "4e", 0.3726, 0.1123, 0.1169]], "relaxed_in": "r²SCAN", "before_relaxation": {"source": "a measured one from the Crystallography Open Database", "space_group": "P2_1/c", "cell": {"a": 9, "b": 16.217, "c": 8.404, "beta": 92.4}, "sites": [["Pb", "4e", 0.0599, 0.2024, 0.0115], ["Pb", "4e", 0.151, 0.0328, 0.3572], ["Pb", "4e", 0.3336, 0.5174, 0.306], ["Pb", "4e", 0.3835, 0.7416, 0.9231], ["Si", "4e", 0.133, 0.6499, 0.1416], ["O", "4e", 0.028, 0.173, 0.275], ["O", "4e", 0.12, 0.548, 0.102], ["O", "4e", 0.152, 0.709, 0.986], ["O", "4e", 0.28, 0.66, 0.265], ["Br", "2a", 0, 0, 0], ["Br", "2d", 0.5, 0, 0.5], ["Br", "4e", 0.2223, 0.152, 0.6366], ["Br", "4e", 0.3182, 0.621, 0.659], ["Br", "4e", 0.3715, 0.114, 0.1193]]}}, "notes_on_the_results": {"notes": ["Through its 2 to 3 O and 3 to 6 Br, each Pb shares faces with 1 to 3 Pb, edges with 0 to 4 Pb and 0 to 1 Si, and corners with 6 to 9 Pb and 0 to 2 Si. Through its 4 O, Si shares edges with 3 Pb, and corners with 4 Pb.", "The formation energy is relative to fcc Pb, diamond Si, O₂ molecules and solid Br₂.", "The relaxed crystal is itself among the listed phases, one from the Materials Project, and the Materials Project or the COD lists a sample in its space group.", "No moments survive from a start with parallel spins.", "The band gap is indirect, from a point near k = (0.08, 0, 0.33) to a point near k = (0.27, 0.35, 0.28). At their nearest, the two edges' k-points lie 0.19 Å⁻¹ apart. The least direct gap lies at a point near k = (0.27, 0.18, 0.28). Here k is in the reciprocal axes of the conventional cell.", "Its band edges weren't searched for again with spin–orbit coupling, so its gap with that may be too wide."]}, "run_times": {"relaxation_and_ground_state": ["The learned potential PET-MAD, first guess at the structure, which DFT may not use (52 atoms): 15 s on 4 vCPUs (AMD EPYC).", "r²SCAN single point (52 atoms, 8 k-points, spin-polarised): 27 s on 16 vCPUs (AMD EPYC).", "r²SCAN single point (52 atoms, 6 k-points): 26 s on 4 vCPUs (AMD EPYC).", "r²SCAN relaxation, 2 runs (52 atoms): 37 s (36 k-points, 2 steps) and 46 s (8 k-points, 8 steps) on 16 vCPUs (AMD EPYC).", "r²SCAN single point with band energies, 3 runs (52 atoms, 8 k-points): from 32 s (bands at 45 k-points) to 53 s (bands at 39 k-points) on 16 vCPUs (AMD EPYC), summing to 2.3 min.", "r²SCAN+SOC single point with band energies (52 atoms, 6 k-points, bands at 14 k-points): 72 s on 16 vCPUs (AMD EPYC).", "Together these used 88 vCPU-minutes."]}}